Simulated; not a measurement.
{"formula": "Pb2HfTiO6", "space_group": "I4mm", "property": "refractive index and optical absorption", "method": {"name": "r²SCAN with spin–orbit coupling, by independent particles, with the shift that would give HSE06's gap without the coupling, and without excitons, local fields or phonons", "program": "dft", "known_error": "In our tests it missed 15 measured gaps of compounds of Tl, Pb or Bi by 0.4 eV on average, mostly too low, and eight refractive indices were 4% too high."}, "notes": ["Each transition is smeared by 0.1 eV, which limits how well an onset is placed.", "The onsets share the error of HSE06's gap. In our tests on 25 oxides of early transition metals to which it gave 2 to 4 eV, HSE06 missed the measured gap, mostly an edge of absorption, by 0.4 eV on average, and was usually too wide.", "The remaining notes are on the crystal's structure and ground state.", "The gap in r²SCAN is typically 20 to 30% too narrow, by our tests."], "values": {"refractive_index_at_long_wavelengths": 2.42, "electronic_permittivity": 5.85, "refractive_index_at_589_nm": 2.52, "refractive_index_at_589_nm_by_polarisation": {"across c": 2.53, "along c": 2.51}, "birefringence_at_long_wavelengths": 0.018, "birefringence_at_589_nm": 0.023, "abbe_number": 19, "onset_of_direct_absorption_at_1_per_μm_eV": 3.74, "onset_above_band_gap_eV": 0.39, "onset_of_direct_absorption_at_10_per_μm_eV": 4.28, "direct_absorption_at_589_nm_per_μm": 0, "efficiency_of_an_ideal_solar_cell_0.5_μm_thick_by_direct_absorption_percent": 0.4}, "structure": {"cell": {"a": 5.671, "c": 8.318}, "sites": [["Pb", "4b", 0, 0.5, 0], ["Hf", "2a", 0, 0, 0.2241], ["Ti", "2a", 0, 0, 0.7225], ["O", "2a", 0, 0, 0.4571], ["O", "2a", 0, 0, 0.9414], ["O", "8c", 0.2438, 0.2438, 0.6885]], "relaxed_in": "r²SCAN", "starting_structure": "a calculated one from the Materials Project"}, "ground_state": {"method": "r²SCAN", "program": "dft", "energy_above_hull_meV_per_atom": 26, "magnetic_order": "none"}, "notes_on_the_results": {"notes": ["Every transition is moved up by 0.78 eV, which without the coupling would make the least direct gap 3.87 eV, as in HSE06. The coupling narrows r²SCAN's least direct gap by 0.15 eV, to 2.94 eV, which the shift makes 3.72 eV. It narrows r²SCAN's band gap by 0.08 eV, and the same change turns the 3.43 eV in HSE06 into 3.35 eV.", "Some polarisation reaches 1 per μm at 3.72 eV, and at 3.82 eV all of them do, a spread of 0.10 eV. By axis, it is first reached at 3.82 eV across c and 3.72 eV along c.", "Up to 11 eV, the mean ε₂, smoothed by 0.1 eV, has peaks of 11 at 5.6 eV and 9.1 at 7.7 eV.", "Without the coupling, by the same functional and shift, absorption would reach 1 per μm at 4.02 eV, which is 0.59 eV above its band gap of 3.43 eV; the spread between polarisations would be 0.16 eV; the index at 589 nm would be 2.47; the Abbe number would be 21.3; a film's efficiency would be 0.0%.", "HSE06's own gap with the coupling is 3.13 eV, where this spectrum takes 3.35."]}, "run_times": {"this_property": ["HSE06 single point with band energies (10 atoms, 75 k-points, bands at 6 k-points): 56 s on 16 vCPUs (AMD EPYC).", "r²SCAN+SOC single point with band energies (10 atoms, 75 k-points, with a search for the band edges over many further k-points): 13 s on 16 vCPUs (Intel Xeon).", "r²SCAN+SOC single point with independent-particle optics (10 atoms, 5×5×5 k-mesh, 25×25×25 k-mesh for the optics, 182 bands): 6.8 min on 16 vCPUs (AMD EPYC).", "r²SCAN single point with independent-particle optics (10 atoms, 5×5×5 k-mesh, 25×25×25 k-mesh for the optics, 91 bands): 2.5 min on 16 vCPUs (Intel Xeon).", "r²SCAN single point with independent-particle optics (10 atoms, 5×5×5 k-mesh, 91 bands, k·p interpolation between the k-points): 21 s on 4 vCPUs (AMD EPYC).", "Together these used 2.8 vCPU-hours."]}}